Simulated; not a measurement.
{"formula": "BaVF7", "space_group": "P2_1/m", "property": "lattice thermal conductivity", "of": {"temperature_K": 300}, "method": {"name": "the phonons' Boltzmann equation with three-phonon, four-phonon and isotope scattering, and wave-like tunnelling between branches, on forces from r²SCAN", "program": "The DFT code, phono3py 4.13 and FourPhonon 1.3, with our own scripts for the force constants", "known_error": "In our tests near 300 K, some in PBEsol, crystals that were too anharmonic for this method or had imaginary modes came out at 0.3 to 4 times the measured value."}, "notes": ["The crystal is taken as perfectly ordered, and any mixing of its elements on one kind of site, as in a solid solution, would usually lower the conductivity, and greatly if their masses differ widely.", "An element's sites are numbered in the order in which the structure lists them.", "Wavevectors q are in the reciprocal axes of the conventional cell.", "The remaining notes are on the crystal's structure and ground state.", "The gap of a halide in r²SCAN is typically 25 to 35% too narrow, by our tests."], "caution": "Some of these results are doubtful; see the notes after them.", "values": {"conductivity_W_per_m_K": null}, "structure": {"cell": {"a": 4.858, "b": 7.386, "c": 6.846, "beta": 94.19}, "sites": [["Ba", "2e", 0.0366, 0.25, 0.3138], ["V", "2e", 0.4503, 0.25, 0.7842], ["F", "2e", 0.1606, 0.25, 0.9338], ["F", "2e", 0.5684, 0.25, 0.5229], ["F", "2e", 0.6094, 0.25, 0.0417], ["F", "4f", 0.1988, 0.082, 0.6503], ["F", "4f", 0.342, 0.5512, 0.2097]], "relaxed_in": "r²SCAN", "starting_structure": "a guess, made by putting other elements into a known structure and scaling its cell"}, "ground_state": {"method": "r²SCAN", "program": "dft", "energy_above_hull_meV_per_atom": 46, "magnetic_order": "none"}, "notes_on_the_results": {"notes": ["The conductivity isn't settled, since at 300 K the calculated widths of its phonons are on average 16.2% of their frequencies, counting none as over 100%, and we trust this perturbation theory only up to 8%. Without four-phonon scattering, whose calculated rates are unsure once they are so high, the mean width would be 5.1%. The fitted force constants give no imaginary phonon.", "The solution itself came to 0.73 W/(m K), as a mean over directions. That and the figures below may be far off, and count as no values. In our tests, crystals that were too anharmonic mostly came out at 0.4 to 0.9 times their measured conductivities, but CuI at 4 times. The force constants were fitted to the forces in 78 randomly displaced supercells, with Born charges found by perturbation theory with r²SCAN.", "By direction, the solution came to 0.69 W/(m K) along a, 0.67 along b and 0.83 along c.", "The heat capacity is 2.49 MJ/(m³ K). In displacements as large as classical thermal motion's, the cubic forces are 17% of the harmonic ones. The strongest bonds set that figure, which says little of a loosely held atom. Over all the modes, most of which carry little heat, the phonons' widths are on average 16.2% of their frequencies, and would be 5.1% without four-phonon scattering. Four-phonon collisions make 37% of the scattering of those that carry the heat.", "Half of the heat is carried by phonons below 44 cm⁻¹, and nine tenths below 394, in a spectrum that reaches 714 and whose widest gap runs from 194 to 268. Half is carried by free paths of over 1.6 nm, in modes that hold 1.3% of the heat capacity. Half is carried by phonons that are faster than 2.0 km/s, and half by those that live longer than 0.87 ps. These medians follow whichever modes still carry the heat, so more scattering can raise them.", "By frequency, in steps of 100 cm⁻¹ from zero, the shares of the heat are 68, 15, 1, 6, 1 and 5%, with 4% above 600. By branch, counted from the lowest at each wavevector, the first 6 carry 22, 26, 9, 2, 1 and 1%, and the other 48 together 40%.", "These are the 8 modes with the largest shares of the heat on this mesh of 441 wavevectors, each with its number of equivalent wavevectors, its frequency, speed and lifetime, and their joint share: branch 2 at q = (1/9, 1/7, 0), ×4, 24 cm⁻¹, 2.9 km/s, 4.7 ps, 3.2%; branch 2 at q = (1/9, 0, 0), ×2, 21 cm⁻¹, 2.8 km/s, 7.3 ps, 2.9%; branch 2 at q = (0, 0, 1/7), ×2, 18 cm⁻¹, 2.6 km/s, 9.2 ps, 2.8%; branch 1 at q = (1/9, 0, −1/7), ×2, 22 cm⁻¹, 2.3 km/s, 10 ps, 2.2%; branch 1 at q = (1/9, 1/7, −1/7), ×4, 23 cm⁻¹, 2.1 km/s, 5.8 ps, 1.9%; branch 3 at q = (0, 1/7, 0), ×2, 30 cm⁻¹, 4.5 km/s, 2.3 ps, 1.9%; branch 3 at q = (0, 0, 1/7), ×2, 29 cm⁻¹, 3.8 km/s, 2.9 ps, 1.9%; branch 1 at q = (0, 1/7, 0), ×2, 11 cm⁻¹, 1.7 km/s, 16 ps, 1.8%. The modes nearest Γ also stand for the longer waves that the mesh misses, so their shares, and those of the lowest frequencies, depend on the mesh. The four-phonon rates are sampled at random, so the lifetime and share of a mode that is scattered mostly that way can be far off.", "It would be 45% higher without four-phonon scattering, the same with one isotope of each element, and the same by relaxation times. Tunnelling between modes gives 57% of it, or 0.41 W/(m K), which is left out of the shares of the heat above. Our own correction for the longest sound waves, which phono3py's mesh samples poorly, gives 6% of the conductivity. In grains of 100 nm, whose walls scatter every phonon, it is 0.71 W/(m K), or 97% as much. That includes 0.41 W/(m K) of tunnelling, which was calculated again with the walls' scattering added to the modes' widths. Of the heat in those grains, tunnelling aside, half is carried below 48 cm⁻¹ and nine tenths below 432, and the lowest three branches carry 53%. With tunnelling, the conductivity within such a grain is 0.66 W/(m K) along a, 0.65 along b and 0.80 along c. Tunnelling isn't calculated again for the mean values without four-phonon scattering and with one isotope of each element, but is held at 0.41 W/(m K).", "By the fitted force constants, the lowest optical mode at Γ is 32 cm⁻¹, with 90% of its kinetic energy on F (38% on F5 and 22% on F3); and the lowest mode of the waves that double the cell, at q = (0, 1/2, 0), is 37 cm⁻¹, with 45% of its kinetic energy on Ba, 41% on F (13% on F5) and 15% on V. Under 40 cm⁻¹ the fit can be off by tens of cm⁻¹, and can hide a weak instability. A mode can be low because its atoms are heavy, so these shares needn't show which atom is held most loosely.", "At 300 K its phonons are strongly damped. Heat then also shifts their frequencies, which is left out, and can change the value by a third or more.", "A separate calculation of its harmonic spectrum, by frozen waves, found no imaginary mode at its own wavevectors."]}, "run_times": {"this_property": ["Drawing of randomly displaced supercells: 2 s on 4 vCPUs (AMD EPYC).", "r²SCAN single point, 76 runs: from 6 s (54 atoms, 2×2×2 k-mesh) to 24 s (90 atoms, 2×2×2 k-mesh) on 16 vCPUs, summing to 14 min.", "r²SCAN single point, 6 runs (54 atoms): from 9 s (4 k-points) to 15 s (6 k-points) on 4 vCPUs (AMD EPYC), summing to 69 s.", "r²SCAN DFPT permittivity and Born charges with their ground state (18 atoms, 60 k-points, further k-points of its own for the field's response): 16 s on 16 vCPUs (AMD EPYC).", "phono3py and FourPhonon, phonon Boltzmann transport with three-phonon scattering and randomly sampled four-phonon processes, after a fit of force constants to given forces (18 atoms, 441 three-phonon q-points): 6.2 min on 16 vCPUs (AMD EPYC).", "Together these used 5.5 vCPU-hours."]}}